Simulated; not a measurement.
{"formula": "GeSb2Te4", "space_group": "R-3m", "property": "lattice thermal conductivity", "of": {"temperature_K": 300}, "method": {"name": "the phonons' Boltzmann equation with three-phonon, four-phonon and isotope scattering, and wave-like tunnelling between branches, on forces from r²SCAN+rVV10", "program": "The DFT code, phono3py 4.13 and FourPhonon 1.3, with our own scripts for the force constants", "known_error": "In our tests near 300 K, some in PBEsol, crystals that were too anharmonic for this method or had imaginary modes came out at 0.3 to 4 times the measured value."}, "notes": ["The crystal is taken as perfectly ordered, and any mixing of its elements on one kind of site, as in a solid solution, would usually lower the conductivity, and greatly if their masses differ widely.", "Wavevectors q are in the reciprocal axes of the conventional cell.", "The values leave out spin–orbit coupling.", "The remaining notes are on the crystal's structure and ground state.", "Without spin–orbit coupling, a narrow gap in r²SCAN+rVV10 of a compound of Sb, Te, Hg or Tl can be too wide as well as too narrow.", "With spin–orbit coupling a gap in r²SCAN+rVV10 is usually too narrow, so it needn't be nearer the real one than the gap without."], "caution": "Some of these results are doubtful; see the notes after them.", "values": {"conductivity_W_per_m_K": null}, "structure": {"cell": {"a": 4.26, "c": 41.376}, "sites": [["Ge", "3a", 0, 0, 0], ["Sb", "6c", 0, 0, 0.4224], ["Te", "6c", 0, 0, 0.1302], ["Te", "6c", 0, 0, 0.2928]], "relaxed_in": "r²SCAN+rVV10", "starting_structure": "a calculated one from the Alexandria database"}, "ground_state": {"method": "r²SCAN+rVV10", "program": "dft", "energy_above_hull_meV_per_atom": 8, "magnetic_order": "none"}, "notes_on_the_results": {"notes": ["The conductivity isn't settled, since at 300 K the calculated widths of its phonons are on average 8.2% of their frequencies, and we trust this perturbation theory only up to 8%. The fitted force constants give no imaginary phonon.", "Much of the heat would pass by tunnelling between modes, which this method overestimates in a crystal of weakly bound layers, chains or molecules. The solution itself came to 0.83 W/(m K), as a mean over directions. That and the figures below may be far off, and count as no values. In our tests, crystals that were too anharmonic mostly came out at 0.4 to 0.9 times their measured conductivities, but CuI at 4 times. The force constants were fitted to the forces in 114 randomly displaced supercells, with Born charges found by perturbation theory with r²SCAN.", "By direction, the solution came to 1.02 W/(m K) in the plane of a and b, and 0.44 along c. The lowest isn't settled, since much of it is tunnelling between modes, which this method overestimates across weakly bound layers or chains.", "The heat capacity is 1.32 MJ/(m³ K). In displacements as large as classical thermal motion's, the cubic forces are 23% of the harmonic ones. The strongest bonds set that figure, which says little of a loosely held atom. Over all the modes, most of which carry little heat, the phonons' widths are on average 8.2% of their frequencies. Four-phonon collisions make 15% of the scattering of those that carry the heat.", "Half of the heat is carried by phonons below 43 cm⁻¹, and nine tenths below 115, in a spectrum that reaches 173. Half is carried by free paths of over 3.3 nm, in modes that hold 3.5% of the heat capacity. Half is carried by phonons that are faster than 1.4 km/s, and half by those that live longer than 2.7 ps. These medians follow whichever modes still carry the heat, so more scattering can raise them.", "By frequency, in steps of 20 cm⁻¹ from zero, the shares of the heat are 22, 26, 19, 11, 7, 5 and 6%, with 3% above 140. By branch, counted from the lowest at each wavevector, the first 6 carry 14, 19, 21, 6, 7 and 6%, and the other 15 together 28%.", "These are the 8 modes with the largest shares of the heat on this mesh of 1,521 wavevectors, each with its number of equivalent wavevectors, its frequency, speed and lifetime, and their joint share: branch 3 at q = (0, 0, 1/3), ×2, 7 cm⁻¹, 2.5 km/s, 180 ps, 3.6%; branch 2 at q = (1/13, 0, 0), ×6, 13 cm⁻¹, 2.0 km/s, 22 ps, 2.9%; branch 2 at q = (1/13, 0, 1/3), ×6, 12 cm⁻¹, 1.7 km/s, 33 ps, 2.7%; branch 3 at q = (0, 1/13, 1/3), ×6, 23 cm⁻¹, 2.9 km/s, 10 ps, 2.4%; branch 3 at q = (1/13, 0, 0), ×6, 23 cm⁻¹, 3.0 km/s, 8.2 ps, 2.4%; branch 2 at q = (0, 1/13, 1/3), ×6, 15 cm⁻¹, 1.9 km/s, 16 ps, 1.6%; branch 2 at q = (1/13, 0, 2/3), ×6, 12 cm⁻¹, 1.2 km/s, 46 ps, 1.5%; branch 3 at q = (0, 0, 2/3), ×2, 13 cm⁻¹, 2.3 km/s, 65 ps, 1.3%. The modes nearest Γ also stand for the longer waves that the mesh misses, so their shares, and those of the lowest frequencies, depend on the mesh. The four-phonon rates are sampled at random, so the lifetime and share of a mode that is scattered mostly that way can be far off.", "It would be 14% higher without four-phonon scattering, the same with one isotope of each element, and 2% lower by relaxation times, which treat every collision as resisting the flow. Tunnelling between modes gives 36% of it, or 0.30 W/(m K), which is left out of the shares of the heat above. Tunnelling isn't calculated again for any figure in grains, with one isotope or without four-phonon scattering. Our own correction for the longest sound waves, which phono3py's mesh samples poorly, gives 3% of the conductivity. In grains of 100 nm, whose walls scatter every phonon, it is 0.76 W/(m K), or 92% as much.", "At 300 K its phonons are strongly damped. Heat then also shifts their frequencies, which is left out, and can change the value by a third or more.", "A separate calculation of its harmonic spectrum, by frozen waves, found no imaginary mode at its own wavevectors."]}, "run_times": {"this_property": ["Drawing of randomly displaced supercells: 1 s on 4 vCPUs (Intel Xeon).", "r²SCAN+rVV10 single point, 118 runs: from 16 s (21 atoms, 16 k-points) to 1.9 min (35 atoms, 24 k-points) on 16 vCPUs, summing to 83 min.", "r²SCAN DFPT permittivity and Born charges with their ground state (7 atoms, 196 k-points, 7,488-point k-mesh for the field's response in a reduced basis): 34 min on 32 vCPUs (Intel Xeon).", "phono3py and FourPhonon, phonon Boltzmann transport with three-phonon scattering and randomly sampled four-phonon processes, after a fit of force constants to given forces (7 atoms, 1,521 three-phonon q-points): 4.1 min on 16 vCPUs (AMD EPYC).", "Together these used 42 vCPU-hours."]}}